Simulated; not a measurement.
{"formula": "Ca3MgO", "space_group": "Pm-3m", "property": "optical response and colour of a metal", "method": {"name": "r²SCAN", "program": "dft", "known_error": "In our tests on 21 metals, its reflectance near 633 nm missed the measured one by 4 percentage points in the median, but by 19 to 28 in copper, TiN and AuAl₂, and in an earlier test by 38 in VN."}, "notes": ["The spectrum is that of independent particles, without local fields or spin–orbit coupling. The free electrons' damping isn't calculated, but taken as 0.1 eV. The transitions between bands are smeared by 0.1 eV, and their lifetimes, which would smooth peaks and dips, are left out.", "A reflectance is a flat surface's at normal incidence, and the colour is that of its mirror reflection in daylight. They and ε are means over polarisations. The film is free-standing and has that mean ε, and the sunlight is AM1.5G. The sphere is far smaller than the wavelength, and a value for a range is a mean over photon energy.", "The lowest plasmon is taken as the first energy at which ε₁ rises through zero with an ε₂ under 2, or under 5 if that zero is sharp. The strongest peak of energy loss can lie far higher."], "structure": {"cell": {"a": 4.959}, "sites": [["Ca", "3c", 0, 0.5, 0.5], ["Mg", "1a", 0, 0, 0], ["O", "1b", 0.5, 0.5, 0.5]], "relaxed_in": "r²SCAN", "starting_structure": "a calculated one from the Alexandria database"}, "values": {"unscreened_plasma_energy_of_free_electrons_eV": 3.87, "lowest_plasmon_eV": 1.35, "interband_onset_eV": null, "width_of_clear_window_above_plasmon_eV": 0.0, "reflectance_percent": {"450 nm": 50, "550 nm": 38, "633 nm": 38, "650 nm": 37}, "permittivity_at_633_nm": {"ε1": 3.2, "ε2": 10}, "interband_ε2": {"0.5 eV": 11, "0.75 eV": 4.0, "1 eV": 2.3, "1.25 eV": 1.9, "1.5 eV": 2.7, "2 eV": 10, "3 eV": 6.3, "5 eV": 2.2}, "colour_CIELAB": {"L*": 68, "a*": 5, "b*": -10, "C*": 11}, "sunlight_absorbed_by_an_opaque_piece_percent": 53, "daylight_through_a_10_nm_film_percent": 42, "absorption_of_a_small_sphere_in_water_um2_per_um3": {"400 to 700 nm": 25, "700 to 1350 nm": 17}, "mean_interband_ε2_from_800_to_2500_nm": 3.5}, "ground_state": {"method": "r²SCAN", "program": "dft", "energy_above_hull_meV_per_atom": 84, "magnetic_order": "none"}, "notes_on_the_results": {"notes": ["With the transitions between bands, the lowest plasmon lies at 1.35 eV, where the mean ε₁ rises through zero and ε₂, with the free electrons' part, is 2.5. With such a loss a zero counts only if its width is under a fifth of its energy, and this one's width is 0.21 eV, which depends on the assumed damping.", "Up to 8 eV, the mean ε₂ of the transitions between bands has local peaks of 12 at 2.7 eV and 3.5 at 5.9 eV. It is already over 1 at 0.3 eV, the lowest energy that is looked at, so no onset is given. It is over 1 at the plasmon, so no clear window, in which it would stay under 1, opens there.", "Between 0.5 and 5 eV, a small sphere of it in water absorbs with its most prominent peak at 3.80 eV, where its cross-section for each volume is 108 μm² per μm³ and ε is −1.9 + 2.8i. The sphere's plasmon needs ε₁ near −3.5 and a small ε₂."]}, "run_times": {"this_property": ["r²SCAN single point with independent-particle optics (5 atoms, 500 k-points, 50 empty bands): 92 s on 4 vCPUs (AMD EPYC)."]}}